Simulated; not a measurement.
{"formula": "Rb2FeI4", "space_group": "P2_1", "property": "electronic permittivity and Born charges", "method": {"name": "HSE06 perturbation theory, with the ions held, on the structure from r²SCAN+U+rVV10 (U = 2.5 eV on Fe), in its magnetic order", "program": "dft", "known_error": "In our tests of HSE06 on 15 magnetic insulators, beside four in which it gave no value or didn't finish, the electronic permittivity was typically 6% from the measured one, and no crystal's mean error was much over 10%, except in two compounds of Eu, whose values were 20 and 51% too high."}, "notes": ["The indices and the reflectance, at normal incidence, hold well below the gap and above the vibrations, and the polarisability is by Clausius and Mossotti's relation. A single permittivity is a mean over directions, and the single index and the reflectance follow from the mean electronic permittivity. The principal indices are listed lowest first, and the birefringence is their spread.", "Tensors have x along a and y in the plane of a and b, and a Born tensor is that of the atom at its site's listed position, with a row for each direction of the field. An element's sites are numbered in the structure's order.", "The structure's stability wasn't tested in HSE06.", "The values leave out spin–orbit coupling.", "The remaining notes are on the crystal's structure and ground state.", "In our tests on five chlorides and bromides, the gap in r²SCAN with a U was up to 1.5 eV too narrow.", "With spin–orbit coupling a gap in r²SCAN+U+rVV10 is usually too narrow, so it needn't be nearer the real one than the gap without.", "r²SCAN+U+rVV10 can choose the wrong magnetic order, or give one to a crystal that really has none."], "structure": {"cell": {"a": 7.684, "b": 8.155, "c": 10.189, "beta": 109.64}, "sites": [["Rb", "2a", 0.202, 0, 0.0432], ["Rb", "2a", 0.2796, -0.0058, 0.5785], ["Fe", "2a", 0.2106, 0.5207, 0.7917], ["I", "2a", 0.0008, 0.7548, 0.2684], ["I", "2a", 0.0329, 0.2656, 0.2756], ["I", "2a", 0.3826, 0.5432, 0.0655], ["I", "2a", 0.4169, 0.5263, 0.63]], "relaxed_in": "r²SCAN+U+rVV10 (U = 2.5 eV on Fe)", "starting_structure": "a calculated one from the Materials Project"}, "values": {"electronic_permittivity": 3.24, "refractive_index": 1.8, "principal_refractive_indices": [1.795, 1.795, 1.81], "birefringence": 0.015, "reflectance_below_the_gap": 0.082, "electronic_polarisability_Å3_per_formula_unit": 30.7, "electronic_permittivity_tensor": [[3.27, 0, 0.01], [0, 3.22, 0], [0.01, 0, 3.23]], "born_charges_e": [{"site": "Rb1", "mean": 1.2, "tensor": [[1.32, 0.01, -0.11], [-0.01, 1.17, -0.02], [-0.01, 0.01, 1.1]]}, {"site": "Rb2", "mean": 1.33, "tensor": [[1.22, 0.03, 0.07], [-0.03, 1.26, 0], [-0.04, -0.04, 1.5]]}, {"site": "Fe", "mean": 1.82, "tensor": [[1.91, 0.08, -0.03], [0.08, 1.68, -0.14], [-0.01, -0.18, 1.88]]}, {"site": "I1", "mean": -1.06, "tensor": [[-0.99, 0.18, -0.04], [0.22, -1.31, 0.06], [-0.05, -0.01, -0.88]]}, {"site": "I2", "mean": -1.06, "tensor": [[-1.05, -0.14, -0.1], [-0.22, -1.25, -0.11], [-0.08, -0.12, -0.9]]}, {"site": "I3", "mean": -1.1, "tensor": [[-0.92, 0, -0.22], [0.02, -0.77, 0.01], [-0.25, -0.02, -1.6]]}, {"site": "I4", "mean": -1.12, "tensor": [[-1.49, 0.01, 0.43], [-0.03, -0.78, 0.07], [0.43, 0.08, -1.1]]}]}, "ground_state": {"method": "r²SCAN+U+rVV10", "program": "dft", "energy_above_hull_meV_per_atom": 0, "magnetic_order": "antiferromagnetic"}, "run_times": {"this_property": ["HSE06 single point (14 atoms, 12 k-points, spin-polarised): 33 min on 16 vCPUs (AMD EPYC).", "HSE06 DFPT permittivity and Born charges with their ground state (14 atoms, 12 k-points, further k-points of its own for the field's response, spin-polarised): 23 min on 32 vCPUs (AMD EPYC).", "Together these used 21 vCPU-hours."]}}